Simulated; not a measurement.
{"formula": "Cu2Te2Se", "space_group": "P-1", "property": "Bader charges", "method": {"name": "r²SCAN, with Bader's analysis of the density", "program": "our DFT code", "known_error": "In our tests on over 100 crystals, our DFT code's and VASP's mean charges of an element differed by 0.01 e in the median, and by about 0.3 e at most, in perchlorates, where our DFT code's match a calculation with all the electrons."}, "notes": ["Sites are numbered by element in the order of the structure's list, and are given only where an element's atoms differ by 0.05 e or more.", "A Bader charge is not an oxidation state: in a salt it's usually smaller, and in an alloy it also counts how the atoms share the space.", "Our own script averages the atoms' charges, and gives any maximum of the density on a bond between two like atoms of a non-metal or metalloid to those atoms.", "Electrons between the atoms, as in an electride, count as an atom's unless the density has a maximum there.", "The values leave out spin–orbit coupling.", "The remaining notes are on the crystal's structure and ground state.", "r²SCAN puts Cu's and Ag's filled d levels too high, so such a compound's gap is typically 0.6 to 1.1 eV too narrow, and can close."], "structure": {"cell": {"a": 4.161, "b": 7.865, "c": 8.176, "alpha": 101.17, "beta": 103.09, "gamma": 104.14}, "sites": [["Cu", "2i", 0.0576, 0.1611, 0.4738], ["Cu", "2i", 0.204, 0.7476, 0.0986], ["Te", "2i", 0.0501, 0.6234, 0.7702], ["Te", "2i", 0.4337, 0.0826, 0.2775], ["Se", "2i", 0.2607, 0.3213, 0.7698]], "relaxed_in": "r²SCAN", "starting_structure": "a calculated one from the Alexandria database"}, "values": {"mean_charges_e": {"Cu": 0.3, "Te": -0.03, "Se": -0.53}, "charges_of_unlike_sites_e": {"Cu1": 0.26, "Cu2": 0.33, "Te1": 0.11, "Te2": -0.17}, "mean_basin_volumes_Å3": {"Cu": 15.4, "Te": 32.4, "Se": 26.3}}, "ground_state": {"method": "r²SCAN", "program": "our DFT code", "energy_above_hull_meV_per_atom": 105, "magnetic_order": "none"}, "run_times": {"this_property": ["Our DFT code, r²SCAN single point with Bader charges (10 atoms, 420 k-points): 29 s on 16 vCPUs (AMD EPYC)."]}}